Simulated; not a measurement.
{"formula": "C16H20CuN4O6", "space_group": "P-1", "property": "infrared spectrum", "method": {"name": "r²SCAN+rVV10, from the harmonic vibrations at Γ and the Born charges, with those charges from Berry phases, and with the electronic permittivity in HSE06", "program": "dft", "known_error": "In our tests of r²SCAN on 200 measured infrared and Raman lines of 41 crystals, half of the frequencies were within 1.6% and nine in ten within 7%, soft ones worst, but no intensity was compared with a measurement; none of those tests was on a magnet."}, "notes": ["In our tests HSE06's electronic permittivity was 5% below the measured one in MnO, and 7 to 25% below PBEsol+U's in four oxides.", "By symmetry, the optical modes are 69Ag, seen in Raman spectra alone; and 69Au, seen in infrared spectra alone.", "Only a few kinds of bond are examined in naming a mode's motion, so it may also stretch others.", "The lines are at their harmonic, transverse frequencies, and a negative one is imaginary. Stability away from Γ wasn't calculated. Intensities are areas, averaged over directions and for a mole of the formula as it's written. A relative one has the largest as 100, and is null where symmetry forbids the line. Only the main shares of the kinetic energy are given.", "Harmonic stretches of bonds to H lie several per cent above the real ones.", "The remaining notes are on the crystal's structure and ground state.", "r²SCAN binds monovalent Cu in oxides too weakly against divalent Cu and the metal, by about 0.1 eV for each Cu atom in our test against measurement. So it makes Cu₂O unstable against CuO and Cu, though the real one is stable.", "Without a U, the gap in r²SCAN+rVV10 of a compound with moments on an open d shell can be several times too narrow.", "r²SCAN+rVV10 can choose the wrong magnetic order, or give one to a crystal that really has none."], "caution": "Some of these results are doubtful; see the notes after them.", "structure": {"cell": {"a": 4.156, "b": 9.444, "c": 11.215, "alpha": 75.07, "beta": 85.74, "gamma": 79.32}, "sites": [["N", "2i", 0.2695, 0.9249, 0.87], ["N", "2i", 0.4025, 0.087, 0.2915], ["H", "2i", 0.0898, 0.4841, 0.1289], ["H", "2i", 0.1431, 0.2522, 0.4478], ["H", "2i", 0.1964, 0.8251, 0.3697], ["H", "2i", 0.1379, 0.71, 0.899], ["H", "2i", 0.2014, 0.4896, 0.753], ["H", "2i", 0.2431, 0.5739, 0.3382], ["H", "2i", 0.2596, 0.5168, 0.4816], ["H", "2i", 0.3234, 0.4338, 0.9102], ["H", "2i", 0.4547, 0.3062, 0.304], ["H", "2i", 0.4814, 0.8947, 0.2163], ["Cu", "1a", 0, 0, 0], ["C", "2i", 0.0356, 0.2914, 0.8598], ["C", "2i", 0.0821, 0.1415, 0.4697], ["C", "2i", 0.114, 0.902, 0.4267], ["C", "2i", 0.1278, 0.4418, 0.8481], ["C", "2i", 0.1968, 0.0435, 0.3961], ["C", "2i", 0.2816, 0.7887, 0.8454], ["C", "2i", 0.4635, 0.9972, 0.787], ["C", "2i", 0.4829, 0.7796, 0.7453], ["O", "2i", 0.1598, 0.1876, 0.9499], ["O", "2i", 0.1571, 0.7237, 0.2146], ["O", "2i", 0.294, 0.4836, 0.4064]], "relaxed_in": "r²SCAN+rVV10", "starting_structure": "a measured one from the Crystallography Open Database"}, "values": {"infrared_active_lines": 69, "strongest_line_cm-1": null, "as_calculated_for_the_unstable_structure": {"strongest_line_cm-1": 3236, "its_intensity_km_per_mol": 2492, "total_intensity_km_per_mol": 14061, "highest_polar_longitudinal_frequency_cm-1": 3770, "lines": [{"frequency_cm-1": -470, "symmetry": "Au", "relative_intensity": 26, "raman_active": false, "kinetic_energy": "H 94%", "motion": "turns H₂O groups"}, {"frequency_cm-1": 48, "symmetry": "Ag", "relative_intensity": null, "raman_active": true, "kinetic_energy": "C 73%, H 21%"}, {"frequency_cm-1": 58, "symmetry": "Au", "relative_intensity": 0, "raman_active": false, "kinetic_energy": "O 46%, C 37%"}, {"frequency_cm-1": 65, "symmetry": "Au", "relative_intensity": 0, "raman_active": false, "kinetic_energy": "O 48%, C 24%, Cu 17%"}, {"frequency_cm-1": 70, "symmetry": "Ag", "relative_intensity": null, "raman_active": true, "kinetic_energy": "C 45%, O 45%", "motion": "shifts C₂H₃O₂ groups"}, {"frequency_cm-1": 76, "symmetry": "Au", "relative_intensity": 0, "raman_active": false, "kinetic_energy": "C 45%, O 28%"}, {"frequency_cm-1": 80, "symmetry": "Ag", "relative_intensity": null, "raman_active": true, "kinetic_energy": "C 57%, N 24%", "motion": "turns C₁₂H₁₀N₄ groups"}, {"frequency_cm-1": 99, "symmetry": "Ag", "relative_intensity": null, "raman_active": true, "kinetic_energy": "O 62%, C 28%"}, {"frequency_cm-1": 101, "symmetry": "Au", "relative_intensity": 0, "raman_active": false, "kinetic_energy": "O 49%, C 28%"}, {"frequency_cm-1": 107, "symmetry": "Ag", "relative_intensity": null, "raman_active": true, "kinetic_energy": "C 48%, O 34%"}, {"frequency_cm-1": 116, "symmetry": "Au", "relative_intensity": 0, "raman_active": false, "kinetic_energy": "C 53%, O 21%, H 17%"}, {"frequency_cm-1": 118, "symmetry": "Ag", "relative_intensity": null, "raman_active": true, "kinetic_energy": "O 91%", "motion": "shifts H₂O groups"}, {"frequency_cm-1": 123, "symmetry": "Au", "relative_intensity": 0, "raman_active": false, "kinetic_energy": "C 46%, O 25%"}, {"frequency_cm-1": 128, "symmetry": "Au", "relative_intensity": 0, "raman_active": false, "kinetic_energy": "C 39%, O 35%"}, {"frequency_cm-1": 135, "symmetry": "Au", "relative_intensity": 0, "raman_active": false, "kinetic_energy": "O 46%, C 37%"}, {"frequency_cm-1": 135, "symmetry": "Ag", "relative_intensity": null, "raman_active": true, "kinetic_energy": "C 44%, H 33%, N 16%"}, {"frequency_cm-1": 149, "symmetry": "Ag", "relative_intensity": null, "raman_active": true, "kinetic_energy": "C 54%, H 19%"}, {"frequency_cm-1": 157, "symmetry": "Ag", "relative_intensity": null, "raman_active": true, "kinetic_energy": "O 48%, C 29%"}, {"frequency_cm-1": 158, "symmetry": "Au", "relative_intensity": 1, "raman_active": false, "kinetic_energy": "O 61%, C 25%", "motion": "turns C₂H₃O₂ groups"}, {"frequency_cm-1": 166, "symmetry": "Ag", "relative_intensity": null, "raman_active": true, "kinetic_energy": "H 68%, C 21%"}, {"frequency_cm-1": 191, "symmetry": "Au", "relative_intensity": 0, "raman_active": false, "kinetic_energy": "H 83%", "motion": "bends C₂H₃O₂ groups"}, {"frequency_cm-1": 199, "symmetry": "Ag", "relative_intensity": null, "raman_active": true, "kinetic_energy": "O 84%", "motion": "shifts H₂O groups"}, {"frequency_cm-1": 201, "symmetry": "Au", "relative_intensity": 0, "raman_active": false, "kinetic_energy": "C 34%, Cu 31%, N 18%"}, {"frequency_cm-1": 202, "symmetry": "Ag", "relative_intensity": null, "raman_active": true, "kinetic_energy": "N 48%, C 41%", "motion": "bends C₁₂H₁₀N₄ groups"}, {"frequency_cm-1": 231, "symmetry": "Au", "relative_intensity": 0, "raman_active": false, "kinetic_energy": "C 41%, O 23%, Cu 17%"}, {"frequency_cm-1": 232, "symmetry": "Ag", "relative_intensity": null, "raman_active": true, "kinetic_energy": "O 70%, C 19%"}, {"frequency_cm-1": 238, "symmetry": "Au", "relative_intensity": 6, "raman_active": false, "kinetic_energy": "O 69%"}, {"frequency_cm-1": 246, "symmetry": "Ag", "relative_intensity": null, "raman_active": true, "kinetic_energy": "O 44%, C 42%", "motion": "shifts C₂H₃O₂ groups"}, {"frequency_cm-1": 259, "symmetry": "Ag", "relative_intensity": null, "raman_active": true, "kinetic_energy": "O 73%"}, {"frequency_cm-1": 268, "symmetry": "Au", "relative_intensity": 2, "raman_active": false, "kinetic_energy": "O 48%, C 30%"}, {"frequency_cm-1": 279, "symmetry": "Au", "relative_intensity": 0, "raman_active": false, "kinetic_energy": "N 45%, C 36%", "motion": "bends C₁₂H₁₀N₄ groups"}, {"frequency_cm-1": 299, "symmetry": "Au", "relative_intensity": 3, "raman_active": false, "kinetic_energy": "Cu 60%, C 22%"}, {"frequency_cm-1": 304, "symmetry": "Ag", "relative_intensity": null, "raman_active": true, "kinetic_energy": "C 63%, N 23%", "motion": "bends C₁₂H₁₀N₄ groups"}, {"frequency_cm-1": 329, "symmetry": "Ag", "relative_intensity": null, "raman_active": true, "kinetic_energy": "C 57%, N 30%", "motion": "bends C₁₂H₁₀N₄ groups"}, {"frequency_cm-1": 337, "symmetry": "Au", "relative_intensity": 2, "raman_active": false, "kinetic_energy": "Cu 46%, C 28%"}, {"frequency_cm-1": 410, "symmetry": "Au", "relative_intensity": 0, "raman_active": false, "kinetic_energy": "C 72%, H 28%", "motion": "bends C₁₂H₁₀N₄ groups"}, {"frequency_cm-1": 414, "symmetry": "Ag", "relative_intensity": null, "raman_active": true, "kinetic_energy": "C 77%", "motion": "bends C₁₂H₁₀N₄ groups"}, {"frequency_cm-1": 453, "symmetry": "Au", "relative_intensity": 0, "raman_active": false, "kinetic_energy": "C 62%, N 23%", "motion": "bends C₁₂H₁₀N₄ groups"}, {"frequency_cm-1": 500, "symmetry": "Ag", "relative_intensity": null, "raman_active": true, "kinetic_energy": "C 42%, O 28%, H 25%"}, {"frequency_cm-1": 507, "symmetry": "Ag", "relative_intensity": null, "raman_active": true, "kinetic_energy": "C 45%, H 25%, O 21%"}, {"frequency_cm-1": 522, "symmetry": "Au", "relative_intensity": 0, "raman_active": false, "kinetic_energy": "O 43%, C 28%, H 19%", "motion": "bends C₂H₃O₂ groups"}, {"frequency_cm-1": 528, "symmetry": "Au", "relative_intensity": 1, "raman_active": false, "kinetic_energy": "C 70%", "motion": "bends C₁₂H₁₀N₄ groups"}, {"frequency_cm-1": 531, "symmetry": "Au", "relative_intensity": 2, "raman_active": false, "kinetic_energy": "C 66%, H 31%", "motion": "bends C₁₂H₁₀N₄ groups"}, {"frequency_cm-1": 546, "symmetry": "Ag", "relative_intensity": null, "raman_active": true, "kinetic_energy": "H 87%", "motion": "turns H₂O groups"}, {"frequency_cm-1": 606, "symmetry": "Au", "relative_intensity": 14, "raman_active": false, "kinetic_energy": "H 90%", "motion": "turns H₂O groups"}, {"frequency_cm-1": 623, "symmetry": "Au", "relative_intensity": 2, "raman_active": false, "kinetic_energy": "C 46%, H 34%, O 16%", "motion": "bends C₂H₃O₂ groups"}, {"frequency_cm-1": 624, "symmetry": "Ag", "relative_intensity": null, "raman_active": true, "kinetic_energy": "C 48%, H 34%, O 17%", "motion": "bends C₂H₃O₂ groups"}, {"frequency_cm-1": 646, "symmetry": "Ag", "relative_intensity": null, "raman_active": true, "kinetic_energy": "C 93%", "motion": "bends C₁₂H₁₀N₄ groups"}, {"frequency_cm-1": 648, "symmetry": "Au", "relative_intensity": 0, "raman_active": false, "kinetic_energy": "C 39%, N 38%, H 22%", "motion": "bends C₁₂H₁₀N₄ groups"}, {"frequency_cm-1": 651, "symmetry": "Ag", "relative_intensity": null, "raman_active": true, "kinetic_energy": "C 49%, N 35%, H 16%", "motion": "bends C₁₂H₁₀N₄ groups"}, {"frequency_cm-1": 660, "symmetry": "Au", "relative_intensity": 2, "raman_active": false, "kinetic_energy": "N 42%, C 36%, H 21%", "motion": "bends C₁₂H₁₀N₄ groups"}, {"frequency_cm-1": 661, "symmetry": "Ag", "relative_intensity": null, "raman_active": true, "kinetic_energy": "N 48%, C 30%, H 22%", "motion": "bends C₁₂H₁₀N₄ groups"}, {"frequency_cm-1": 676, "symmetry": "Ag", "relative_intensity": null, "raman_active": true, "kinetic_energy": "O 60%, C 31%", "motion": "bends C₂H₃O₂ groups"}, {"frequency_cm-1": 685, "symmetry": "Au", "relative_intensity": 4, "raman_active": false, "kinetic_energy": "O 61%, C 28%", "motion": "bends C₂H₃O₂ groups"}, {"frequency_cm-1": 731, "symmetry": "Ag", "relative_intensity": null, "raman_active": true, "kinetic_energy": "C 76%, H 21%", "motion": "bends C₁₂H₁₀N₄ groups"}, {"frequency_cm-1": 741, "symmetry": "Ag", "relative_intensity": null, "raman_active": true, "kinetic_energy": "C 81%", "motion": "bends C₁₂H₁₀N₄ groups"}, {"frequency_cm-1": 747, "symmetry": "Ag", "relative_intensity": null, "raman_active": true, "kinetic_energy": "H 88%", "motion": "turns H₂O groups"}, {"frequency_cm-1": 776, "symmetry": "Au", "relative_intensity": 4, "raman_active": false, "kinetic_energy": "H 80%, C 20%", "motion": "bends C₁₂H₁₀N₄ groups"}, {"frequency_cm-1": 776, "symmetry": "Ag", "relative_intensity": null, "raman_active": true, "kinetic_energy": "H 79%, C 20%", "motion": "bends C₁₂H₁₀N₄ groups"}, {"frequency_cm-1": 812, "symmetry": "Ag", "relative_intensity": null, "raman_active": true, "kinetic_energy": "H 97%", "motion": "turns H₂O groups"}, {"frequency_cm-1": 819, "symmetry": "Au", "relative_intensity": 6, "raman_active": false, "kinetic_energy": "H 94%", "motion": "turns H₂O groups"}, {"frequency_cm-1": 826, "symmetry": "Ag", "relative_intensity": null, "raman_active": true, "kinetic_energy": "H 75%, C 24%", "motion": "bends C₁₂H₁₀N₄ groups"}, {"frequency_cm-1": 844, "symmetry": "Au", "relative_intensity": 0, "raman_active": false, "kinetic_energy": "H 62%, C 31%", "motion": "bends C₁₂H₁₀N₄ groups"}, {"frequency_cm-1": 850, "symmetry": "Ag", "relative_intensity": null, "raman_active": true, "kinetic_energy": "H 73%, C 23%", "motion": "bends C₁₂H₁₀N₄ groups"}, {"frequency_cm-1": 854, "symmetry": "Au", "relative_intensity": 18, "raman_active": false, "kinetic_energy": "H 67%, C 32%", "motion": "bends C₁₂H₁₀N₄ groups"}, {"frequency_cm-1": 884, "symmetry": "Ag", "relative_intensity": null, "raman_active": true, "kinetic_energy": "H 75%, C 25%", "motion": "bends C₁₂H₁₀N₄ groups"}, {"frequency_cm-1": 886, "symmetry": "Au", "relative_intensity": 0, "raman_active": false, "kinetic_energy": "H 76%, C 24%", "motion": "bends C₁₂H₁₀N₄ groups"}, {"frequency_cm-1": 938, "symmetry": "Ag", "relative_intensity": null, "raman_active": true, "kinetic_energy": "O 54%, C 37%", "motion": "stretches C–C"}, {"frequency_cm-1": 941, "symmetry": "Au", "relative_intensity": 0, "raman_active": false, "kinetic_energy": "O 54%, C 37%", "motion": "stretches C–C"}, {"frequency_cm-1": 960, "symmetry": "Ag", "relative_intensity": null, "raman_active": true, "kinetic_energy": "C 52%, N 39%", "motion": "bends C₁₂H₁₀N₄ groups"}, {"frequency_cm-1": 961, "symmetry": "Au", "relative_intensity": 0, "raman_active": false, "kinetic_energy": "C 59%, N 33%", "motion": "bends C₁₂H₁₀N₄ groups"}, {"frequency_cm-1": 972, "symmetry": "Au", "relative_intensity": 4, "raman_active": false, "kinetic_energy": "C 57%, N 28%", "motion": "bends C₁₂H₁₀N₄ groups"}, {"frequency_cm-1": 975, "symmetry": "Ag", "relative_intensity": null, "raman_active": true, "kinetic_energy": "H 77%, C 23%", "motion": "bends C₁₂H₁₀N₄ groups"}, {"frequency_cm-1": 987, "symmetry": "Au", "relative_intensity": 0, "raman_active": false, "kinetic_energy": "H 71%, C 28%", "motion": "bends C₁₂H₁₀N₄ groups"}, {"frequency_cm-1": 989, "symmetry": "Ag", "relative_intensity": null, "raman_active": true, "kinetic_energy": "C 68%, N 22%", "motion": "stretches C–C symmetrically"}, {"frequency_cm-1": 1036, "symmetry": "Au", "relative_intensity": 1, "raman_active": false, "kinetic_energy": "H 52%, C 41%", "motion": "bends C₂H₃O₂ groups"}, {"frequency_cm-1": 1037, "symmetry": "Ag", "relative_intensity": null, "raman_active": true, "kinetic_energy": "H 66%, C 24%", "motion": "bends C₂H₃O₂ groups"}, {"frequency_cm-1": 1038, "symmetry": "Au", "relative_intensity": 0, "raman_active": false, "kinetic_energy": "C 51%, H 44%"}, {"frequency_cm-1": 1056, "symmetry": "Ag", "relative_intensity": null, "raman_active": true, "kinetic_energy": "H 52%, C 45%", "motion": "bends C₂H₃O₂ groups"}, {"frequency_cm-1": 1057, "symmetry": "Au", "relative_intensity": 1, "raman_active": false, "kinetic_energy": "H 52%, C 46%", "motion": "bends C₂H₃O₂ groups"}, {"frequency_cm-1": 1089, "symmetry": "Ag", "relative_intensity": null, "raman_active": true, "kinetic_energy": "C 56%, H 38%"}, {"frequency_cm-1": 1092, "symmetry": "Au", "relative_intensity": 13, "raman_active": false, "kinetic_energy": "H 52%, C 38%", "motion": "bends C₁₂H₁₀N₄ groups"}, {"frequency_cm-1": 1136, "symmetry": "Au", "relative_intensity": 3, "raman_active": false, "kinetic_energy": "H 72%, C 25%", "motion": "bends C₁₂H₁₀N₄ groups"}, {"frequency_cm-1": 1138, "symmetry": "Ag", "relative_intensity": null, "raman_active": true, "kinetic_energy": "H 70%, C 27%", "motion": "bends C₁₂H₁₀N₄ groups"}, {"frequency_cm-1": 1155, "symmetry": "Ag", "relative_intensity": null, "raman_active": true, "kinetic_energy": "C 43%, H 30%, N 27%"}, {"frequency_cm-1": 1174, "symmetry": "Au", "relative_intensity": 2, "raman_active": false, "kinetic_energy": "C 40%, H 36%, N 24%"}, {"frequency_cm-1": 1183, "symmetry": "Au", "relative_intensity": 2, "raman_active": false, "kinetic_energy": "H 55%, C 34%", "motion": "bends C₁₂H₁₀N₄ groups"}, {"frequency_cm-1": 1254, "symmetry": "Ag", "relative_intensity": null, "raman_active": true, "kinetic_energy": "H 81%", "motion": "bends C₁₂H₁₀N₄ groups"}, {"frequency_cm-1": 1285, "symmetry": "Ag", "relative_intensity": null, "raman_active": true, "kinetic_energy": "H 71%, N 20%", "motion": "bends C₁₂H₁₀N₄ groups"}, {"frequency_cm-1": 1298, "symmetry": "Au", "relative_intensity": 7, "raman_active": false, "kinetic_energy": "H 64%, N 25%", "motion": "bends C₁₂H₁₀N₄ groups"}, {"frequency_cm-1": 1303, "symmetry": "Au", "relative_intensity": 3, "raman_active": false, "kinetic_energy": "C 50%, N 32%, H 18%", "motion": "stretches C–N"}, {"frequency_cm-1": 1308, "symmetry": "Ag", "relative_intensity": null, "raman_active": true, "kinetic_energy": "N 45%, C 35%, H 21%", "motion": "stretches C–N antisymmetrically"}, {"frequency_cm-1": 1334, "symmetry": "Ag", "relative_intensity": null, "raman_active": true, "kinetic_energy": "C 44%, H 32%, N 24%", "motion": "stretches C–N antisymmetrically"}, {"frequency_cm-1": 1339, "symmetry": "Au", "relative_intensity": 16, "raman_active": false, "kinetic_energy": "C 42%, H 36%, N 22%", "motion": "stretches C–N antisymmetrically"}, {"frequency_cm-1": 1362, "symmetry": "Au", "relative_intensity": 0, "raman_active": false, "kinetic_energy": "H 72%, C 21%", "motion": "bends C₂H₃O₂ groups"}, {"frequency_cm-1": 1362, "symmetry": "Ag", "relative_intensity": null, "raman_active": true, "kinetic_energy": "H 77%, C 19%", "motion": "bends C₂H₃O₂ groups"}, {"frequency_cm-1": 1379, "symmetry": "Au", "relative_intensity": 1, "raman_active": false, "kinetic_energy": "C 55%, N 35%", "motion": "stretches C–N antisymmetrically"}, {"frequency_cm-1": 1389, "symmetry": "Au", "relative_intensity": 0, "raman_active": false, "kinetic_energy": "C 75%, N 18%", "motion": "stretches C–C antisymmetrically"}, {"frequency_cm-1": 1392, "symmetry": "Ag", "relative_intensity": null, "raman_active": true, "kinetic_energy": "C 49%, N 39%", "motion": "stretches C–N"}, {"frequency_cm-1": 1401, "symmetry": "Ag", "relative_intensity": null, "raman_active": true, "kinetic_energy": "H 53%, C 31%", "motion": "bends C₁₂H₁₀N₄ groups"}, {"frequency_cm-1": 1401, "symmetry": "Au", "relative_intensity": 43, "raman_active": false, "kinetic_energy": "C 49%, H 28%, O 22%", "motion": "stretches C–O"}, {"frequency_cm-1": 1402, "symmetry": "Ag", "relative_intensity": null, "raman_active": true, "kinetic_energy": "C 44%, H 31%, O 19%"}, {"frequency_cm-1": 1447, "symmetry": "Au", "relative_intensity": 8, "raman_active": false, "kinetic_energy": "H 80%", "motion": "bends C₂H₃O₂ groups"}, {"frequency_cm-1": 1461, "symmetry": "Ag", "relative_intensity": null, "raman_active": true, "kinetic_energy": "H 68%, C 22%", "motion": "bends C₂H₃O₂ groups"}, {"frequency_cm-1": 1476, "symmetry": "Au", "relative_intensity": 4, "raman_active": false, "kinetic_energy": "H 89%", "motion": "bends C₂H₃O₂ groups"}, {"frequency_cm-1": 1476, "symmetry": "Ag", "relative_intensity": null, "raman_active": true, "kinetic_energy": "H 96%", "motion": "bends C₂H₃O₂ groups"}, {"frequency_cm-1": 1481, "symmetry": "Au", "relative_intensity": 1, "raman_active": false, "kinetic_energy": "C 66%, H 25%", "motion": "stretches C–C"}, {"frequency_cm-1": 1523, "symmetry": "Au", "relative_intensity": 13, "raman_active": false, "kinetic_energy": "C 52%, H 28%, N 20%", "motion": "stretches C–N"}, {"frequency_cm-1": 1536, "symmetry": "Ag", "relative_intensity": null, "raman_active": true, "kinetic_energy": "C 47%, N 27%, H 26%", "motion": "stretches C–N"}, {"frequency_cm-1": 1552, "symmetry": "Ag", "relative_intensity": null, "raman_active": true, "kinetic_energy": "C 75%, H 15%", "motion": "stretches C–C"}, {"frequency_cm-1": 1561, "symmetry": "Au", "relative_intensity": 13, "raman_active": false, "kinetic_energy": "C 67%, H 24%"}, {"frequency_cm-1": 1566, "symmetry": "Au", "relative_intensity": 26, "raman_active": false, "kinetic_energy": "C 59%, H 29%"}, {"frequency_cm-1": 1581, "symmetry": "Au", "relative_intensity": 78, "raman_active": false, "kinetic_energy": "C 66%, O 24%", "motion": "stretches C–O antisymmetrically"}, {"frequency_cm-1": 1603, "symmetry": "Ag", "relative_intensity": null, "raman_active": true, "kinetic_energy": "C 67%, O 25%", "motion": "stretches C–O antisymmetrically"}, {"frequency_cm-1": 1635, "symmetry": "Ag", "relative_intensity": null, "raman_active": true, "kinetic_energy": "C 86%", "motion": "stretches C–C"}, {"frequency_cm-1": 1644, "symmetry": "Ag", "relative_intensity": null, "raman_active": true, "kinetic_energy": "C 66%, H 30%"}, {"frequency_cm-1": 1658, "symmetry": "Ag", "relative_intensity": null, "raman_active": true, "kinetic_energy": "H 72%, C 24%", "motion": "bends H₂O groups"}, {"frequency_cm-1": 1681, "symmetry": "Au", "relative_intensity": 7, "raman_active": false, "kinetic_energy": "H 93%", "motion": "bends H₂O groups"}, {"frequency_cm-1": 3019, "symmetry": "Au", "relative_intensity": 0, "raman_active": false, "kinetic_energy": "H 97%", "motion": "stretches C–H symmetrically"}, {"frequency_cm-1": 3020, "symmetry": "Ag", "relative_intensity": null, "raman_active": true, "kinetic_energy": "H 97%", "motion": "stretches C–H symmetrically"}, {"frequency_cm-1": 3097, "symmetry": "Ag", "relative_intensity": null, "raman_active": true, "kinetic_energy": "H 91%", "motion": "stretches C–H antisymmetrically"}, {"frequency_cm-1": 3097, "symmetry": "Au", "relative_intensity": 0, "raman_active": false, "kinetic_energy": "H 91%", "motion": "stretches C–H antisymmetrically"}, {"frequency_cm-1": 3135, "symmetry": "Ag", "relative_intensity": null, "raman_active": true, "kinetic_energy": "H 90%", "motion": "stretches C–H antisymmetrically"}, {"frequency_cm-1": 3137, "symmetry": "Au", "relative_intensity": 2, "raman_active": false, "kinetic_energy": "H 90%", "motion": "stretches C–H antisymmetrically"}, {"frequency_cm-1": 3166, "symmetry": "Au", "relative_intensity": 7, "raman_active": false, "kinetic_energy": "H 92%", "motion": "stretches C–H"}, {"frequency_cm-1": 3168, "symmetry": "Ag", "relative_intensity": null, "raman_active": true, "kinetic_energy": "H 92%", "motion": "stretches C–H"}, {"frequency_cm-1": 3205, "symmetry": "Au", "relative_intensity": 6, "raman_active": false, "kinetic_energy": "H 92%", "motion": "stretches C–H"}, {"frequency_cm-1": 3207, "symmetry": "Ag", "relative_intensity": null, "raman_active": true, "kinetic_energy": "H 92%", "motion": "stretches C–H"}, {"frequency_cm-1": 3236, "symmetry": "Au", "relative_intensity": 100, "raman_active": false, "kinetic_energy": "H 92%"}, {"frequency_cm-1": 3240, "symmetry": "Ag", "relative_intensity": null, "raman_active": true, "kinetic_energy": "H 91%", "motion": "stretches C–H"}, {"frequency_cm-1": 3252, "symmetry": "Au", "relative_intensity": 10, "raman_active": false, "kinetic_energy": "H 91%", "motion": "stretches C–H"}, {"frequency_cm-1": 3254, "symmetry": "Ag", "relative_intensity": null, "raman_active": true, "kinetic_energy": "H 91%", "motion": "stretches C–H"}, {"frequency_cm-1": 3259, "symmetry": "Au", "relative_intensity": 69, "raman_active": false, "kinetic_energy": "H 92%", "motion": "stretches C–H"}, {"frequency_cm-1": 3284, "symmetry": "Ag", "relative_intensity": null, "raman_active": true, "kinetic_energy": "H 94%", "motion": "stretches O–H"}, {"frequency_cm-1": 3300, "symmetry": "Au", "relative_intensity": 0, "raman_active": false, "kinetic_energy": "H 91%", "motion": "stretches C–H"}, {"frequency_cm-1": 3300, "symmetry": "Ag", "relative_intensity": null, "raman_active": true, "kinetic_energy": "H 91%", "motion": "stretches C–H"}, {"frequency_cm-1": 3746, "symmetry": "Ag", "relative_intensity": null, "raman_active": true, "kinetic_energy": "H 94%", "motion": "stretches O–H"}, {"frequency_cm-1": 3768, "symmetry": "Au", "relative_intensity": 17, "raman_active": false, "kinetic_energy": "H 94%", "motion": "stretches O–H"}]}}, "ground_state": {"method": "r²SCAN+rVV10", "program": "dft", "energy_above_hull_meV_per_atom": 182, "magnetic_order": "ferromagnetic", "kind_of_order_is_decided_in_this_method": false}, "notes_on_the_results": {"notes": ["No line or strength counts as a value, since the structure is unstable.", "The Born charges, as means over directions and each element's atoms, are −0.69 for N, 0.23 for H, 1.69 for Cu, 0.26 for C and −1.29 for O. A line's dipole needn't follow from the mean Born charges, since their principal values run from −1.82 to −0.11 for N, from −0.17 to 1.48 for H, from 0.92 to 2.51 for Cu, from −0.63 to 3.09 for C and from −2.46 to −0.63 for O.", "An imaginary frequency means that in r²SCAN+rVV10 the crystal would distort along that vibration. Moving the atoms along the vibration at 470i cm⁻¹ would lower the space group to P1.", "The remaining notes are on the crystal's structure and ground state.", "Its volume ends 7% smaller and its cell's a ends 12% shorter than in the measured structure from which it began. The calculation leaves out thermal and zero-point expansion.", "The magnetic order is undecided, since the lowest states are too close to rank with confidence."]}, "run_times": {"this_property": ["r²SCAN+rVV10 finite-difference Γ-point phonons with their ground state (47 atoms, 48 k-points, spin-polarised): 76 min on 16 vCPUs (Intel Xeon).", "r²SCAN+rVV10 single point with Berry-phase polarisation, 142 runs (47 atoms, 63 k-points, spin-polarised): 27 to 94 s each on 16 vCPUs (Intel Xeon), summing to 1.9 h.", "HSE06 single point (47 atoms, 12 k-points, spin-polarised): 38 s on 16 vCPUs (Intel Xeon).", "HSE06 DFPT permittivity and Born charges with their ground state (47 atoms, 12 k-points, further k-points of its own for the field's response, spin-polarised): 8.3 min on 32 vCPUs (Intel Xeon).", "Together these used 55 vCPU-hours."]}}